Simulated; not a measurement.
{"formula": "Y4CoAg3", "space_group": "P4/mmm", "property": "magnetic ground state among collinear orders", "method": {"name": "r²SCAN", "program": "dft", "known_error": "On metals of V to Ni other than oxides and halides in our tests, it told rightly whether a magnet has a net moment or is an antiferromagnet in 82 of 96, made strong magnets' net moments 14% too large on average, and gave moments to 13 of 22 that have no magnetic order. Its competing phases and elements may have used any of our builds. Put on one zero, their energies agreed within 0.13 meV per atom in nine of ten, but about one magnetic run in fifty ended in another state."}, "notes": ["The moments are spins alone, and a site's is that within a sphere whose radius is about 0.4 of its atom's shortest bond.", "A label such as Y1 counts that element's sites, in the structure's order.", "Moments that are too large can reverse the polarisation's sign, as they do in iron.", "r²SCAN puts the magnetic metals Cr, Fe and Co too low in energy beside many of their compounds, so one that has been made can seem unstable, most of all where that element is among its competing phases.", "In our tests r²SCAN made most magnetic metals' net moments too large, a few by over half. A weak moment can be several times too large, and even a large one may not be real."], "caution": "Some of these results are doubtful; see the notes after them.", "structure": {"cell": {"a": 3.551, "c": 14.456}, "sites": [["Y", "2g", 0, 0, 0.1127], ["Y", "2g", 0, 0, 0.3722], ["Co", "1c", 0.5, 0.5, 0], ["Ag", "1d", 0.5, 0.5, 0.5], ["Ag", "2h", 0.5, 0.5, 0.2434]], "relaxed_in": "r²SCAN", "starting_structure": "a calculated one from the Alexandria database"}, "values": {"magnetic_order": "ferromagnetic", "kind_of_order_is_decided_in_this_method": false, "net_moment_μB_per_formula_unit": 0.92, "magnetisation_T": 0.059, "site_moments_μB": {"Y1": -0.15, "Co": 1.6}, "spin_polarisation_at_fermi_level_percent": -2, "list_of_orders": [{"order": "parallel spins", "energy_meV_per_magnetic_atom": 0}, {"order": "spins opposed in none of the Co–Co pairs at 3.55 Å, none at 5.02 Å and all at 14.46 Å", "energy_meV_per_magnetic_atom": 4.5}, {"order": "spins opposed in 1/4 of the Co–Co pairs at 3.55 Å, half at 5.02 Å and none at 14.46 Å", "energy_meV_per_magnetic_atom": 61}, {"order": "spins opposed in half of the Co–Co pairs at 3.55 Å, all at 5.02 Å and none at 14.46 Å", "energy_meV_per_magnetic_atom": 102}, {"order": "spins opposed in all of the Co–Co pairs at 3.55 Å, none at 5.02 Å and none at 14.46 Å", "energy_meV_per_magnetic_atom": 189}]}, "ground_state": {"method": "r²SCAN", "program": "dft", "energy_above_hull_meV_per_atom": 5}, "notes_on_the_results": {"notes": ["By their coarse meshes of k-points, the list's energies can be several meV off.", "The polarisation is averaged over about 0.1 eV, and is negative since it favours the minority spin.", "The magnetic order is undecided, since the lowest states are too close to rank with confidence. One of them has opposed spins and no net moment, and the values are for another.", "This is the lowest state found from nine collinear starts. The list's distances and energies, per Co, are from rougher runs with fewer k-points, on the structure relaxed from parallel spins. With the full k-points, and relaxed only where that promised a gain, the best other state lies 2.9 meV per Co higher. The list leaves out further states, from +117 up."]}}